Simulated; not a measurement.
{"material": "amorphous Sn₇₀W₁₉Zn₁₁ oxide", "family": "amorphous oxide semiconductors", "design": {"base": "Sn", "second": "W", "second_percent": 19, "third": "Zn", "third_percent": 11, "fourth": null, "fourth_percent": 0}, "nominal_atomic_percent": {"O": 67.53, "Sn": 22.73, "W": 6.17, "Zn": 3.57}, "method": "One cell of this glass, which learned potentials quenched from the melt and DFT then relaxed. One cell's values scatter about the glass's. Springs kept the hot anions from pairing. So fast a quench leaves more disorder than a real glass has, and the composition may really crystallise or unmix. VASP then calculated the cells in r²SCAN+rVV10 at one k-point, without spin. A cell counts as relaxed if no force is over 0.15 eV/Å. A learned potential proposes how the ions follow a strain or a field, and directions in which it slides are pinned. That can leave one cell's modulus a fifth too high. The moduli are Voigt's averages, an upper bound. Neighbours are counted within 1.32 times the cation's usual distance to its three nearest anions, and their means are over the cations. The mean bond length averages each kind of bond's median. The formation energy is from the elements' crystals and molecules, whose runs had their own cutoff and k-meshes, with no correction. The electrons' responses are plain r²SCAN's. ε∞ is from our DFT code, by perturbation theory on a 3×3×3 mesh, with the cells as VASP had relaxed them. The ions' part of κ is VASP's, with Born charges from a finite field at one k-point. The spectrum is VASP's, of independent electrons on a 3×3×3 mesh, with the empty bands raised by HSE06's shift. Tauc's line is fitted where α is 30,000 to 200,000 per cm, and no gap is given where it ends well below the cells' lowest transitions. The index is at 633 nm, from our DFT code's ε∞, with that spectrum's dispersion.", "check_against_measurements": {"summary": "Against measurements on dense films and bulk glasses of oxides and oxynitrides, this method's mean error, and its root-mean-square error in a change, were: density 1% low and 5% (45 cases); Young's modulus 18% low and 21% (29 cases); index 1% high and 3% (34 cases); dielectric constant κ 3% low and 37% (76 cases); Tauc gap 13% low and 23% (31 cases, and 1 with no value). Over amorphous materials of all sorts, they were 1% high and 2% for 50 bond lengths, and 1% high and 13% for 53 coordination numbers. No formation energy or thermal conductivity was compared. Those cases had ε∞ from VASP's finite field at one k-point, so the index and κ with our DFT code's ε∞ haven't been compared with measurements.", "properties": {"density": {"bar": "met", "least_change_taken_as_resolved": "12%"}, "Young's modulus": {"bar": "missed, with an error in a change of 21% (23% among films), against a bar of 11% and 64% for predicting no change", "least_change_taken_as_resolved": "26%"}, "refractive index": {"bar": "missed, with an error in a change of 4.1% among films, against a bar of 3.5% and 19% for predicting no change", "least_change_taken_as_resolved": "7%"}, "dielectric constant κ": {"bar": "missed, with an error in a change of 37% (45% among films), against a bar of 15% and 90% for predicting no change", "least_change_taken_as_resolved": "57%"}, "mean bond length": {"bar": "missed, with an error in a change of 2.7% among films, against a bar of 2% and 22% for predicting no change", "least_change_taken_as_resolved": "4%"}, "mean coordination number": {"bar": "missed, with an error in a change of 13% (15% among films), against a bar of 10% and 69% for predicting no change", "least_change_taken_as_resolved": "17%"}}}, "atoms_in_the_cell": {"O": 67, "Sn": 23, "W": 6, "Zn": 3}, "density_g_per_cm3": 6.563, "youngs_modulus_gpa": 95.656, "mean_coordination": 5.531, "mean_bond_length_angstrom": 2.022, "formation_energy_ev_per_atom": -1.836, "static_dielectric_constant": 19.878, "refractive_index": 2.11, "tauc_gap_ev": 3.203, "bulk_modulus_gpa": 85.66, "shear_modulus_gpa": 36.402, "electronic_dielectric_constant": 4.243, "hse06_gap_between_levels_at_gamma_ev": 2.558, "failures": [], "structure_from_the_learned_potential": {"cubic_cell_side_angstrom": 10.937, "positions_angstrom": {"O": [[0.747, 3.948, 4.744], [4.574, 7.141, 2.211], [1.27, 10.911, 5.698], [8.364, 6.594, 9.119], [9.0, 7.581, 4.027], [10.516, 1.541, 4.302], [2.358, 10.604, 9.935], [0.951, 2.701, 9.052], [8.334, 10.78, 0.837], [2.869, 5.141, 1.88], [8.239, 4.934, 0.551], [7.585, 5.611, 3.103], [5.596, 4.634, 1.388], [10.534, 8.284, 7.958], [3.182, 1.55, 0.564], [4.912, 1.301, 2.786], [6.803, 1.38, 8.597], [3.169, 5.463, 7.571], [7.299, 2.516, 1.261], [7.221, 5.03, 7.41], [6.653, 9.655, 6.908], [1.362, 7.854, 1.786], [5.593, 3.988, 9.136], [10.613, 2.247, 6.836], [1.356, 10.845, 1.731], [9.272, 7.684, 1.155], [3.166, 10.129, 3.718], [5.584, 0.68, 0.085], [3.731, 9.125, 6.847], [9.301, 3.403, 2.699], [1.52, 2.576, 2.155], [6.057, 9.337, 4.417], [8.896, 10.214, 5.804], [7.828, 2.003, 6.104], [5.088, 3.277, 6.598], [7.802, 0.815, 3.573], [5.329, 7.305, 7.752], [6.361, 9.584, 1.854], [6.435, 6.682, 5.219], [6.456, 7.421, 10.77], [2.924, 3.865, 10.078], [1.885, 7.374, 6.655], [0.528, 8.673, 4.565], [8.847, 4.585, 5.133], [4.471, 6.266, 9.846], [8.842, 6.883, 6.501], [8.861, 3.216, 8.778], [10.795, 6.271, 9.713], [0.316, 4.304, 0.736], [2.021, 6.07, 4.278], [10.822, 9.572, 10.846], [9.711, 0.429, 8.599], [8.039, 9.339, 9.556], [10.643, 1.693, 10.908], [3.898, 1.603, 8.766], [10.87, 5.359, 7.22], [4.404, 4.64, 4.127], [2.944, 2.027, 4.362], [6.707, 3.284, 3.739], [2.271, 3.34, 6.736], [10.532, 5.912, 2.519], [4.867, 9.862, 9.328], [5.351, 0.832, 5.522], [2.554, 7.918, 9.959], [9.993, 9.93, 2.81], [3.803, 9.477, 1.028], [3.901, 7.755, 4.534]], "Sn": [[2.346, 9.016, 5.377], [1.648, 5.304, 6.187], [4.975, 2.55, 4.655], [1.828, 9.2, 0.408], [6.913, 3.102, 7.659], [1.25, 2.083, 5.526], [2.875, 0.987, 2.584], [1.489, 2.778, 0.069], [0.275, 4.035, 2.788], [3.767, 3.609, 8.192], [3.299, 7.399, 8.224], [6.678, 0.722, 1.815], [6.365, 6.008, 8.992], [10.313, 0.139, 1.139], [7.107, 0.008, 5.342], [10.614, 7.935, 2.82], [7.712, 8.772, 0.536], [8.613, 2.631, 4.394], [10.445, 10.475, 4.722], [9.992, 5.858, 0.498], [5.436, 8.278, 6.012], [4.683, 9.051, 2.918], [6.672, 10.434, 8.7]], "W": [[10.235, 2.112, 8.577], [8.145, 6.238, 4.883], [3.99, 0.445, 10.099], [9.88, 6.652, 8.085], [3.549, 5.94, 3.293], [7.221, 4.22, 1.912]], "Zn": [[4.119, 4.855, 0.191], [9.968, 9.608, 9.151], [4.564, 7.857, 0.081]]}}, "structure_relaxed_by_dft": {"cubic_cell_side_angstrom": 10.888, "positions_angstrom": {"O": [[0.737, 3.923, 4.717], [4.53, 7.123, 2.187], [1.267, 10.853, 5.713], [8.347, 6.64, 9.137], [8.972, 7.563, 4.006], [10.482, 1.517, 4.259], [2.307, 10.545, 9.853], [1.016, 2.558, 8.97], [8.3, 10.73, 0.841], [2.795, 5.135, 1.857], [8.176, 4.916, 0.51], [7.548, 5.611, 3.059], [5.532, 4.597, 1.393], [10.517, 8.248, 7.893], [3.2, 1.521, 0.545], [4.891, 1.302, 2.746], [6.707, 1.394, 8.5], [3.166, 5.444, 7.54], [7.257, 2.496, 1.214], [7.301, 5.036, 7.453], [6.615, 9.647, 6.929], [1.43, 7.833, 1.836], [5.583, 3.996, 9.11], [10.553, 2.191, 6.809], [1.345, 10.797, 1.722], [9.261, 7.634, 1.156], [3.146, 10.093, 3.705], [5.624, 0.592, 0.014], [3.736, 9.102, 6.828], [9.262, 3.376, 2.653], [1.522, 2.555, 2.115], [6.046, 9.306, 4.415], [8.855, 10.167, 5.809], [7.794, 2.012, 6.072], [5.097, 3.315, 6.558], [7.759, 0.813, 3.561], [5.335, 7.25, 7.726], [6.336, 9.523, 1.862], [6.372, 6.63, 5.194], [6.443, 7.346, 10.798], [2.905, 3.866, 10.013], [1.889, 7.355, 6.641], [0.532, 8.616, 4.562], [8.825, 4.582, 5.094], [4.442, 6.278, 9.815], [8.761, 6.894, 6.47], [8.861, 3.206, 8.801], [10.774, 6.214, 9.635], [0.286, 4.251, 0.686], [1.966, 6.076, 4.27], [10.753, 9.521, 10.816], [9.539, 0.403, 8.57], [7.982, 9.273, 9.539], [10.603, 1.658, 10.811], [3.879, 1.57, 8.713], [10.799, 5.32, 7.153], [4.337, 4.624, 4.098], [2.924, 2.024, 4.33], [6.685, 3.288, 3.7], [2.284, 3.324, 6.696], [10.518, 5.882, 2.487], [4.815, 9.733, 9.291], [5.304, 0.845, 5.481], [2.479, 7.868, 9.906], [9.952, 9.87, 2.803], [3.781, 9.495, 1.007], [3.875, 7.72, 4.515]], "Sn": [[2.342, 8.989, 5.373], [1.64, 5.288, 6.166], [4.946, 2.568, 4.626], [1.807, 9.147, 0.402], [6.916, 3.125, 7.632], [1.244, 2.068, 5.512], [2.867, 0.977, 2.564], [1.495, 2.758, 0.035], [0.288, 4.013, 2.754], [3.768, 3.591, 8.152], [3.303, 7.372, 8.205], [6.645, 0.711, 1.793], [6.369, 6.0, 9.013], [10.263, 0.151, 1.152], [7.073, 0.035, 5.358], [10.6, 7.884, 2.813], [7.7, 8.715, 0.567], [8.592, 2.62, 4.363], [10.394, 10.41, 4.717], [9.941, 5.817, 0.455], [5.439, 8.252, 6.012], [4.667, 9.02, 2.919], [6.627, 10.415, 8.743]], "W": [[10.188, 2.053, 8.57], [8.091, 6.221, 4.834], [3.951, 0.399, 10.044], [9.817, 6.628, 8.019], [3.489, 5.944, 3.273], [7.172, 4.194, 1.886]], "Zn": [[4.049, 4.886, 0.211], [9.917, 9.542, 9.107], [4.567, 7.88, 0.075]]}}, "run_times": ["r²SCAN response to a field in our DFT code, 4 runs (96 to 101 atoms): 28 to 36 s each on one H100."]}